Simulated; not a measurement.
{"material": "amorphous SiO₂/largely crystalline HfO₂ with an oxide layer of U", "family": "dipole layers between amorphous silica and largely crystalline hafnia", "design": {"dopant": "U", "codopant": null, "share": 50}, "added_cations_1e14_per_cm2": {"U": 7.26}, "method": "Learned potentials made this structure. NEP89 quenched the two films, and PET-MAD relaxed them, and then, with every mass set to 25 u, melted the middle of the stack at 5000 K, held it at 3200 K for 4.5 ps, cooled it to 1400 K in 9 ps and then to 100 K, and relaxed it. r²SCAN at 500 eV (PAW, Γ point, dipole correction) then relaxed it for up to 12 steps, towards 0.12 eV/Å. Atoms tagged 0 stayed where the potentials put them, and those tagged 2 moved as one body. The undoped stacks' and crystalline oxides' values were calculated beforehand in the DFT code, with the same PAW files. A threshold shift is the vacuum step of a blank, which is the same stack with a layer of HfO₂, less this stack's.", "check_against_measurements": "This method missed its check: for six elements, differences between mean shifts were 0.32 V off, where 0.25 was allowed and predicting no change gives 0.44. That supports a large change's direction, and not its size. The other quantities are unchecked. No measured shift was compared for U.", "limits": "There is no silicon channel, gate metal or fixed charge, and the layer was put at the interface by hand. The potentials have no explicit long-range electrostatics. PET-MAD's energies favour large dipoles more than r²SCAN's do, so it probably exaggerates differences between layers. The slab's free faces can set its gap. The melt's height is fixed by an assumed volume for each oxide, which the added thickness mostly repeats.", "note": "This is one small glass. Its step scatters from glass to glass by 0.6 to 1.2 V, depending on the layer, so only the mean of many is a prediction. A state's shares are as the DFT code divides it among the atoms, and another division would give other shares.", "zero_of_the_shifts": "The blank only adds HfO₂ to HfO₂, which should shift nothing, yet its vacuum step lies 0.26 ± 0.05 V from that of the stack with no layer, for an unknown cause. So the zero of these shifts is unsure by about that much, and those from the blank were mostly more negative than the measured ones.", "threshold_shift_of_all_cells_V": {"mean": -0.264, "standard_error": 0.067, "cells": 119, "mean_from_the_stack_with_no_layer": -0.005}, "r2SCAN": {"vacuum_step_hafnia_less_silica_eV": -1.242, "slab_gap_eV": 0.833, "highest_filled_state_shares": {"O": 0.94, "Si": 0.0, "Hf": 0.06, "U": 0.0}, "lowest_empty_state_shares": {"O": 0.1, "Si": 0.0, "Hf": 0.0, "U": 0.9}, "threshold_shift_V": 0.151, "largest_force_left_eV_per_angstrom": 0.28, "dopants": {"U": {"effective_coordination_number": 3.87, "oxygen_bond_angstrom": 1.967, "share_of_its_oxygens_on_Si": 0.17, "share_of_its_oxygens_on_Hf": 0.41}}, "Si_O_Si_bridges": 45, "oxygens_on_one_Si": 6, "O_O_bonds": 0}, "structure_from_the_learned_potentials": {"cell_angstrom": [10.5, 10.5, 31.0], "elements": "O O O Si O O Si Si O O O O O O Si O O Si Si O O O Si O O Si Si Si Si O O O Si Si O O O O O O O O O Si O Si O O O O O O Si Si Si O Si O Si O Si O O Si O Si Si O O O O O O O Hf Hf O O O Hf O O O Hf O Hf Hf O O O O Hf O Hf O O Hf O Hf O Hf O O Hf O Hf O O O O O O Hf O O O O Hf Hf Hf O O O O O Hf O Hf O O O Hf Hf Hf O O Hf O Hf O O O O O O O U O O O O U U O O O U O O U O O O U O O O O O O O U O O O U", "tags": "01010100010011000111100111110000001010000111001100110011100000001111001121211112211112222111111121111222212212222111221122211112121121122122112111111111111111111111111111111111", "positions_angstrom": [[1.491, 1.993, 8.969], [2.124, 4.128, 10.362], [9.067, 2.102, 5.464], [4.369, 1.455, 11.83], [9.126, 8.83, 7.621], [2.886, 5.662, 12.243], [10.117, 4.784, 8.345], [3.852, 3.66, 6.633], [1.049, 8.034, 7.688], [5.364, 8.397, 10.163], [8.272, 7.332, 5.621], [5.706, 0.946, 8.191], [7.206, 2.176, 9.898], [0.291, 10.154, 9.172], [5.2, 6.271, 7.247], [8.322, 10.027, 5.426], [3.523, 3.583, 8.193], [0.541, 1.057, 9.907], [1.938, 4.382, 11.951], [1.039, 7.482, 12.196], [6.937, 9.028, 12.291], [2.605, 4.09, 5.72], [10.39, 8.672, 8.624], [1.231, 0.859, 11.355], [9.105, 6.445, 11.821], [8.346, 2.298, 11.036], [6.208, 9.505, 10.947], [9.552, 4.929, 11.463], [1.323, 4.971, 6.095], [8.034, 4.657, 5.817], [4.728, 7.453, 6.241], [4.507, 6.543, 8.695], [7.152, 0.854, 8.942], [3.943, 8.838, 6.537], [2.886, 7.696, 10.446], [4.949, 4.838, 6.543], [9.967, 4.804, 9.909], [9.481, 3.463, 7.641], [6.614, 1.457, 5.745], [8.233, 0.871, 7.723], [0.058, 4.29, 5.355], [7.314, 10.048, 9.863], [2.217, 2.993, 12.739], [4.049, 7.931, 9.363], [1.112, 4.947, 7.723], [1.286, 8.006, 6.075], [9.693, 1.869, 10.262], [3.724, 2.125, 10.496], [4.82, 10.1, 6.11], [6.773, 6.34, 7.508], [8.432, 3.778, 11.697], [10.175, 7.721, 9.884], [9.26, 3.594, 6.024], [5.319, 1.043, 6.6], [2.75, 2.944, 9.465], [3.546, 8.141, 12.991], [1.694, 1.45, 12.79], [9.29, 6.03, 7.706], [9.034, 8.709, 5.997], [0.013, 8.662, 5.347], [8.076, 6.075, 6.624], [2.578, 8.879, 5.687], [1.52, 6.485, 5.598], [8.101, 0.973, 6.1], [5.183, 0.197, 11.286], [2.624, 7.246, 11.991], [10.106, 7.7, 11.496], [9.605, 9.138, 11.994], [3.565, 8.89, 8.116], [4.25, 2.17, 6.204], [4.784, 5.701, 16.816], [8.032, 1.224, 12.224], [6.993, 5.517, 24.946], [7.871, 2.461, 20.02], [4.281, 5.754, 25.046], [6.018, 9.1, 20.32], [10.335, 6.559, 15.545], [10.104, 4.044, 20.86], [0.231, 10.241, 16.602], [4.398, 1.852, 25.086], [8.305, 0.403, 25.088], [7.884, 6.067, 16.847], [7.435, 4.366, 21.82], [9.594, 8.998, 21.306], [7.84, 8.137, 20.524], [7.063, 7.445, 24.26], [1.499, 3.71, 23.477], [5.36, 7.467, 25.479], [0.079, 3.635, 25.065], [5.377, 2.247, 19.213], [0.653, 2.241, 19.648], [9.469, 1.945, 21.018], [8.95, 8.84, 14.738], [10.307, 1.646, 15.811], [8.416, 1.502, 22.725], [4.223, 2.951, 15.577], [9.656, 9.225, 24.881], [9.91, 3.637, 15.359], [3.92, 5.648, 21.366], [2.842, 1.138, 21.818], [6.416, 4.018, 19.945], [8.122, 8.203, 25.653], [8.408, 6.328, 23.115], [9.272, 5.254, 24.64], [5.788, 2.101, 23.653], [4.551, 1.46, 20.984], [2.812, 2.261, 24.004], [4.992, 5.542, 23.231], [1.054, 9.62, 21.453], [2.427, 5.167, 24.483], [3.076, 0.144, 25.245], [8.58, 9.158, 23.171], [6.483, 4.023, 23.498], [5.288, 2.428, 12.73], [3.339, 9.444, 22.985], [5.934, 1.432, 16.661], [10.355, 6.914, 25.126], [4.271, 9.081, 24.715], [8.365, 4.193, 16.697], [7.194, 1.516, 18.292], [4.729, 3.802, 25.56], [5.589, 0.162, 25.206], [8.116, 3.442, 24.544], [4.88, 5.364, 19.628], [4.671, 7.614, 21.081], [9.08, 5.692, 21.308], [5.044, 3.522, 21.494], [9.483, 1.946, 24.423], [10.462, 4.626, 17.763], [0.304, 0.497, 25.033], [3.001, 8.048, 18.948], [7.778, 7.19, 18.444], [6.925, 0.262, 23.58], [2.898, 8.879, 21.093], [9.348, 0.153, 20.305], [2.974, 7.495, 24.942], [1.785, 0.365, 23.512], [6.858, 10.214, 18.891], [1.391, 6.972, 23.734], [5.896, 8.916, 23.313], [0.38, 2.0, 22.842], [0.13, 5.293, 23.076], [0.933, 8.941, 23.849], [6.134, 0.345, 21.61], [2.21, 4.938, 14.754], [6.937, 3.694, 17.954], [8.454, 10.086, 13.412], [9.451, 8.142, 17.845], [5.702, 0.188, 14.262], [2.396, 4.128, 21.702], [2.965, 1.741, 18.831], [3.616, 9.452, 14.639], [6.17, 2.011, 14.677], [7.934, 5.572, 19.624], [3.215, 0.743, 12.902], [0.386, 4.655, 12.31], [1.427, 3.937, 19.656], [3.38, 0.347, 15.942], [7.067, 3.64, 15.114], [3.652, 2.269, 17.227], [2.19, 5.63, 19.742], [2.43, 6.97, 22.012], [0.602, 1.102, 13.908], [3.932, 6.835, 17.883], [8.895, 2.071, 17.248], [1.888, 6.738, 16.958], [1.524, 2.446, 16.408], [10.279, 7.181, 20.919], [4.203, 10.078, 20.103], [4.2, 8.248, 16.001], [8.344, 1.046, 14.836], [1.146, 4.81, 16.182], [2.731, 4.178, 17.809], [1.644, 8.79, 14.855], [5.886, 7.796, 18.551], [0.207, 8.311, 16.264]]}, "structure_after_r2SCAN": {"cell_angstrom": [10.5, 10.5, 31.0], "elements": "O O O Si O O Si Si O O O O O O Si O O Si Si O O O Si O O Si Si Si Si O O O Si Si O O O O O O O O O Si O Si O O O O O O Si Si Si O Si O Si O Si O O Si O Si Si O O O O O O O Hf Hf O O O Hf O O O Hf O Hf Hf O O O O Hf O Hf O O Hf O Hf O Hf O O Hf O Hf O O O O O O Hf O O O O Hf Hf Hf O O O O O Hf O Hf O O O Hf Hf Hf O O Hf O Hf O O O O O O O U O O O O U U O O O U O O U O O O U O O O O O O O U O O O U", "tags": "01010100010011000111100111110000001010000111001100110011100000001111001121211112211112222111111121111222212212222111221122211112121121122122112111111111111111111111111111111111", "positions_angstrom": [[1.491, 1.993, 8.969], [2.116, 4.123, 10.354], [9.067, 2.102, 5.464], [4.391, 1.492, 11.825], [9.126, 8.83, 7.621], [2.879, 5.67, 12.223], [10.117, 4.784, 8.345], [3.852, 3.66, 6.633], [1.049, 8.034, 7.688], [5.315, 8.417, 10.168], [8.272, 7.332, 5.621], [5.706, 0.946, 8.191], [7.212, 2.182, 9.887], [0.29, 10.161, 9.162], [5.2, 6.271, 7.247], [8.322, 10.027, 5.426], [3.523, 3.583, 8.193], [0.546, 1.055, 9.906], [1.94, 4.386, 11.94], [1.046, 7.518, 12.212], [6.907, 8.987, 12.271], [2.605, 4.09, 5.72], [10.39, 8.672, 8.624], [1.256, 0.856, 11.344], [9.12, 6.455, 11.847], [8.35, 2.306, 11.025], [6.186, 9.51, 10.926], [9.555, 4.941, 11.464], [1.323, 4.971, 6.095], [8.034, 4.657, 5.817], [4.728, 7.453, 6.241], [4.507, 6.543, 8.695], [7.152, 0.854, 8.942], [3.943, 8.838, 6.537], [2.838, 7.679, 10.403], [4.949, 4.838, 6.543], [9.964, 4.818, 9.911], [9.481, 3.463, 7.641], [6.614, 1.457, 5.745], [8.233, 0.871, 7.723], [0.058, 4.29, 5.355], [7.305, 10.043, 9.859], [2.257, 3.008, 12.727], [4.024, 7.923, 9.35], [1.112, 4.947, 7.723], [1.286, 8.006, 6.075], [9.704, 1.872, 10.277], [3.751, 2.142, 10.484], [4.82, 10.1, 6.11], [6.773, 6.34, 7.508], [8.435, 3.782, 11.698], [10.157, 7.77, 9.921], [9.26, 3.594, 6.024], [5.319, 1.043, 6.6], [2.75, 2.944, 9.459], [3.61, 8.136, 12.895], [1.706, 1.472, 12.771], [9.29, 6.03, 7.706], [9.034, 8.709, 5.997], [0.013, 8.662, 5.347], [8.076, 6.075, 6.624], [2.578, 8.879, 5.687], [1.52, 6.485, 5.598], [8.101, 0.973, 6.1], [5.216, 0.224, 11.322], [2.616, 7.246, 11.955], [10.098, 7.735, 11.535], [9.579, 9.146, 12.117], [3.565, 8.89, 8.116], [4.25, 2.17, 6.204], [4.736, 5.928, 16.913], [7.99, 1.224, 12.201], [7.164, 5.841, 24.959], [7.954, 2.71, 20.03], [4.452, 6.078, 25.058], [6.19, 9.375, 20.378], [10.462, 6.727, 15.489], [10.188, 4.398, 20.802], [0.325, 10.383, 16.51], [4.568, 2.176, 25.098], [8.476, 0.727, 25.1], [7.972, 6.3, 16.864], [7.599, 4.693, 21.812], [9.788, 9.334, 21.337], [8.043, 8.378, 20.534], [7.233, 7.769, 24.272], [1.67, 4.034, 23.489], [5.53, 7.791, 25.491], [0.249, 3.959, 25.078], [5.369, 2.459, 19.209], [0.906, 2.545, 19.76], [9.605, 2.273, 21.035], [8.95, 8.981, 14.809], [10.352, 1.824, 15.755], [8.582, 1.837, 22.737], [4.376, 3.119, 15.616], [9.826, 9.549, 24.894], [9.99, 3.827, 15.369], [4.102, 5.974, 21.416], [3.044, 1.498, 21.819], [6.548, 4.314, 19.941], [8.292, 8.527, 25.665], [8.579, 6.651, 23.127], [9.442, 5.578, 24.652], [5.959, 2.425, 23.665], [4.79, 1.764, 21.088], [2.982, 2.585, 24.016], [5.162, 5.865, 23.244], [1.233, 9.985, 21.476], [2.598, 5.491, 24.495], [3.246, 0.468, 25.258], [8.751, 9.482, 23.183], [6.654, 4.347, 23.51], [5.285, 2.456, 12.774], [3.506, 9.776, 22.99], [6.086, 1.544, 16.614], [10.525, 7.238, 25.138], [4.441, 9.405, 24.728], [8.43, 4.422, 16.702], [7.304, 1.725, 18.339], [4.899, 4.126, 25.573], [5.76, 0.486, 25.218], [8.287, 3.765, 24.557], [4.983, 5.633, 19.649], [4.859, 7.898, 21.086], [9.177, 6.08, 21.302], [5.245, 3.829, 21.529], [9.653, 2.27, 24.435], [10.55, 4.819, 17.752], [0.474, 0.821, 25.045], [3.108, 8.437, 18.973], [7.884, 7.489, 18.423], [7.096, 0.585, 23.592], [3.049, 9.195, 21.106], [9.505, 0.485, 20.324], [3.145, 7.819, 24.954], [1.955, 0.689, 23.525], [7.067, 10.379, 18.857], [1.561, 7.296, 23.746], [6.066, 9.24, 23.325], [0.541, 2.343, 22.838], [0.289, 5.599, 23.075], [1.103, 9.265, 23.861], [6.403, 0.623, 21.608], [2.307, 5.082, 14.773], [7.031, 3.895, 17.958], [8.288, 10.105, 13.447], [9.66, 8.294, 17.826], [5.978, 0.225, 14.222], [2.554, 4.496, 21.691], [2.948, 1.315, 18.421], [3.791, 9.49, 14.489], [6.271, 2.138, 14.686], [8.027, 5.878, 19.596], [3.234, 0.757, 12.866], [0.388, 4.639, 12.304], [1.543, 4.295, 19.714], [3.565, 0.471, 15.686], [7.163, 3.775, 15.114], [3.686, 2.273, 17.142], [2.3, 5.989, 19.655], [2.61, 7.297, 22.02], [0.597, 1.196, 13.878], [4.012, 7.144, 17.975], [8.958, 2.223, 17.224], [1.982, 6.952, 16.958], [1.628, 2.583, 16.248], [10.483, 7.514, 21.002], [4.425, 10.38, 20.201], [4.374, 8.425, 15.952], [8.42, 1.194, 14.766], [1.263, 4.959, 16.204], [2.75, 4.127, 17.927], [1.84, 8.969, 14.769], [5.972, 8.044, 18.572], [0.349, 8.464, 16.208]]}, "run_times": ["melt and quench of 2 cells with the learned potential PET-MAD, 64 runs (176 atoms): 2,322 to 5,152 s each on 4 vCPUs (AMD EPYC, Intel Xeon).", "r²SCAN relaxation, 127 runs (176 atoms): 468 to 9,899 s each on 16 vCPUs (AMD EPYC, Intel Xeon).", "HSE06 single point, 4 runs (176 atoms): 691 to 1,403 s each on 16 vCPUs (AMD EPYC, Intel Xeon)."]}